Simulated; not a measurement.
{"formula": "C19H12O2S2", "space_group": "C2/c", "property": "relaxed structure and formation energy", "method": {"name": "r²SCAN+rVV10", "program": "dft", "known_error": "On molecular and organic crystals with hydrogen in our tests, none with a Hubbard U, it put 14 formation energies 0.1 eV per atom below their measured enthalpies, and made volumes 5% too small, on average. Its competing phases and elements may have used any of our builds. Put on one zero, their energies agreed within 0.13 meV per atom in nine of ten, but about one magnetic run in fifty ended in another state."}, "notes": ["The hull is built from a list of measured and predicted phases of these elements, in the same method. Most of those were relaxed by a learned potential and then loosely by DFT, which in a few left the potential's cell as it was.", "The formation energy leaves out zero-point energy, which matters with so much hydrogen.", "The cohesive energy is relative to free atoms, and not to free molecules.", "An organic compound can lie far above the hull and still keep, since its bonds change only over high barriers.", "The groups are judged by their atoms' distances, and leave out bonds to metals.", "A label such as C1 counts that element's sites, in the structure's order.", "The formation energy is relative to graphite, H₂ molecules, O₂ molecules and orthorhombic S₈.", "Our list of phases has no other structure of this formula, so none was compared.", "In a crystal of molecules, the gap in r²SCAN+rVV10 was typically 35 to 45% narrower than by G₀W₀ in our tests."], "values": {"formation_energy_eV_per_atom": -0.055, "energy_above_hull_meV_per_atom": 201, "cohesive_energy_eV_per_atom": 5.38, "band_gap_eV": 2.69, "gap_is_direct": false, "least_direct_gap_eV": 2.74, "density_g_per_cm3": 1.59, "volume_Å3_per_atom": 10.02, "magnetic_order": "none", "covalent_groups_of_non_metals_per_formula_unit": {"C19H12O2S2": 1}, "dimensions_of_bonding": 0, "is_polar": false, "nearest_neighbours_Å": {"C–H": 1.08, "C–O": 1.24, "C–C": 1.36, "C–S": 1.7}, "neighbours": {"C1": "2 H at 1.09 Å (110° apart) and 2 C at 1.51 Å (C–C–C 114°)", "C2 and C10": "3 C at 1.36 to 1.51 Å", "C3": "1 H at 1.08 Å, 1 C at 1.36 Å and 1 S at 1.70 Å (C–C–S 127°)", "C4, C7, C8 and C9": "1 H at 1.08 Å and 2 C at 1.38 to 1.40 Å (C–C–C 120 to 121°)", "C5": "2 C at 1.40 and 1.41 Å (120° apart) and 1 S at 1.73 Å", "C6": "1 O at 1.24 Å and 2 C at 1.46 and 1.47 Å", "H1, H2, H3, H4, H5 and H6": "1 C at 1.08 to 1.09 Å", "O": "1 C at 1.24 Å", "S": "2 C at 1.70 and 1.73 Å (103° apart)"}, "lowest_mixture_of_other_formulas": [{"formula": "C", "share_of_atoms": 0.486}, {"formula": "CH4", "space_group": "I-43m", "share_of_atoms": 0.286, "formation_energy_eV_per_atom": -0.258, "structure_is_from": "the Materials Project"}, {"formula": "H2O", "space_group": "R-3", "share_of_atoms": 0.171, "formation_energy_eV_per_atom": -1.067, "structure_is_from": "the Materials Project"}, {"formula": "S", "share_of_atoms": 0.057}], "energy_above_that_mixture_meV_per_atom": 201}, "structure": {"cell": {"a": 11.782, "b": 11.333, "c": 11.109, "beta": 109.02}, "sites": [["C", "4e", 0, 0.1772, 0.25], ["C", "8f", 0.0362, 0.2497, 0.1548], ["C", "8f", 0.0454, 0.2761, 0.4601], ["C", "8f", 0.1255, 0.0604, 0.9424], ["C", "8f", 0.1305, 0.3878, 0.9812], ["C", "8f", 0.1619, 0.2843, 0.1923], ["C", "8f", 0.1717, 0.124, 0.8633], ["C", "8f", 0.1772, 0.456, 0.9031], ["C", "8f", 0.202, 0.018, 0.0589], ["C", "8f", 0.2053, 0.3496, 0.1013], ["H", "8f", 0.0301, 0.0422, 0.9138], ["H", "8f", 0.0764, 0.1219, 0.3004], ["H", "8f", 0.138, 0.2473, 0.4845], ["H", "8f", 0.1144, 0.1573, 0.7723], ["H", "8f", 0.1181, 0.4884, 0.8125], ["H", "8f", 0.1682, 0.0358, 0.6203], ["O", "8f", 0.2318, 0.2591, 0.2996], ["S", "8f", 0.0208, 0.3532, 0.5806]], "relaxed_in": "r²SCAN+rVV10", "before_relaxation": {"source": "a measured one from the Crystallography Open Database", "space_group": "C2/c", "cell": {"a": 11.948, "b": 11.865, "c": 11.142, "beta": 108.92}, "sites": [["C", "4e", 0, 0.1821, 0.25], ["C", "8f", 0.0372, 0.2519, 0.1557], ["C", "8f", 0.0417, 0.2789, 0.4572], ["C", "8f", 0.1272, 0.0656, 0.9364], ["C", "8f", 0.1325, 0.3859, 0.9856], ["C", "8f", 0.1613, 0.2853, 0.1941], ["C", "8f", 0.1736, 0.1263, 0.8594], ["C", "8f", 0.1809, 0.4503, 0.909], ["C", "8f", 0.2018, 0.0258, 0.0526], ["C", "8f", 0.2054, 0.3488, 0.1047], ["H", "8f", 0.0465, 0.0509, 0.9113], ["H", "8f", 0.0697, 0.1308, 0.295], ["H", "8f", 0.1186, 0.2533, 0.4722], ["H", "8f", 0.1237, 0.1517, 0.7814], ["H", "8f", 0.1321, 0.4769, 0.8311], ["H", "8f", 0.1709, 0.0174, 0.6041], ["O", "8f", 0.2294, 0.261, 0.2998], ["S", "8f", 0.0171, 0.3548, 0.5765]]}}, "measured": ["Measured at 298 K: a = 11.948 Å, b = 11.865 Å, c = 11.142 Å and β = 108.92° (Somasundaram et al., Acta Crystallographica E, 2013; COD 2237517). The relaxed volume is 6.2% smaller. In the measured cell, the relaxed fractional coordinates put every atom but H within 0.12 Å of its measured place, and every H within 0.30 Å. A measured place of H is often rough, above all where it was found with X-rays, which hardly see H and put it too near the atom that it is bonded to."], "notes_on_the_results": {"notes": ["DFT reaches this structure both by itself and after a learned potential has taken the relaxation's first steps. No distortion of lower symmetry was looked for, except any that an order of spins or orbitals brings, so the crystal may be unstable against one.", "Its volume ends 6% smaller than in the measured structure from which it began. The calculation leaves out thermal and zero-point expansion.", "The strongest bonds, judged by their lengths, form separate C₁₉H₁₂O₂S₂ groups, and the shortest contact between those is H–H at 2.24 Å. Between atoms other than H it is O–S at 3.06 Å.", "No moments survive from a start with parallel spins.", "The band gap is indirect, from a point near k = (0.34, 0, 0.15) to Γ. At their nearest, the two edges' k-points lie 0.24 Å⁻¹ apart. The least direct gap lies at a point near k = (0.1, 0, 0.16). Here k is in the reciprocal axes of the conventional cell."]}, "run_times": {"relaxation_and_ground_state": ["The learned potential PET-MAD, first guess at the structure, which DFT may not use (70 atoms): 28 s on 4 vCPUs (AMD EPYC).", "r²SCAN+rVV10 single point, 2 runs (70 atoms, 12 k-points, spin-polarised): 22 to 27 s each on 16 vCPUs (Intel Xeon).", "r²SCAN+rVV10 relaxation, 4 runs (70 atoms): from 7 s (16 k-points, 2 steps) to 66 s (12 k-points, 14 steps) on 16 vCPUs, summing to 1.9 min.", "r²SCAN+rVV10 single point with band energies, 3 runs (70 atoms, 16 k-points): from 24 s (bands at 29 k-points) to 47 s (bands at 53 k-points) on 16 vCPUs (Intel Xeon), summing to 1.8 min.", "Together these used 74 vCPU-minutes."]}}